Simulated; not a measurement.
{"formula": "Y3O4Cl", "space_group": "Cmcm", "property": "dielectric response", "method": {"name": "r²SCAN perturbation theory, at 0 K", "program": "dft", "known_error": "In our tests against measurements, in r²SCAN, electronic permittivities of main-group and closed-shell compounds were typically 4% too high (65 crystals), and static ones under 20 were 4% off (85, mostly measured at room temperature)."}, "notes": ["The indices and the reflectance, at normal incidence, hold well below the gap and above the vibrations, and the polarisability is by Clausius and Mossotti's relation. A single permittivity is a mean over directions, and the single index and the reflectance follow from the mean electronic permittivity. The principal indices are listed lowest first, and the birefringence is their spread.", "Tensors have x along a and y in the plane of a and b, and a Born tensor is that of the atom at its site's listed position, with a row for each direction of the field. An element's sites are numbered in the structure's order.", "The listed frequencies are harmonic, at Γ and transverse, with each degenerate set given once. Stability away from Γ wasn't calculated.", "The remaining notes are on the crystal's structure and ground state.", "The gap in r²SCAN is typically 20 to 30% too narrow, by our tests."], "values": {"static_permittivity": 17.1, "electronic_permittivity": 3.57, "ionic_permittivity": 13.5, "refractive_index": 1.89, "principal_refractive_indices": [1.87, 1.896, 1.901], "birefringence": 0.031, "reflectance_below_the_gap": 0.095, "electronic_polarisability_Å3_per_formula_unit": 14.9, "static_permittivity_tensor": [[26.0, 0, 0], [0, 9.51, 0], [0, 0, 15.8]], "electronic_permittivity_tensor": [[3.6, 0, 0], [0, 3.5, 0], [0, 0, 3.61]], "born_charges_e": [{"site": "Y1", "mean": 3.62, "tensor": [[3.68, 0, 0], [0, 3.88, 0], [0, 0, 3.3]]}, {"site": "Y2", "mean": 3.65, "tensor": [[3.69, 0, 0], [0, 3.22, 0.24], [0, 0.17, 4.03]]}, {"site": "O1", "mean": -2.42, "tensor": [[-1.22, 0, 0], [0, -3.36, 0], [0, 0, -2.67]]}, {"site": "O2", "mean": -2.35, "tensor": [[-2.8, 0, 0], [0, -1.91, 0], [0, 0, -2.34]]}, {"site": "O3", "mean": -2.4, "tensor": [[-2.76, 0, 0], [0, -1.82, -0.13], [0, -0.11, -2.63]]}, {"site": "Cl", "mean": -1.34, "tensor": [[-1.54, 0, 0], [0, -1.41, -0.21], [0, -0.24, -1.08]]}], "infrared_active_frequencies_cm-1": [48, 53, 98, 120, 144, 145, 161, 186, 210, 213, 265, 363, 371, 372, 390, 417, 448, 508, 549, 550, 593], "permittivity_that_each_adds": [1.74, 5.88, 0.18, 0.5, 0.03, 0.86, 0.03, 0.13, 0.03, 0.0, 0.01, 1.11, 0.18, 0.02, 1.38, 0.46, 0.87, 0.0, 0.06, 0.01, 0.05], "other_optical_frequencies_cm-1": [66, 82, 101, 108, 145, 154, 164, 170, 192, 210, 259, 298, 329, 334, 367, 412, 434, 436, 463, 492, 494, 555, 587, 607], "highest_polar_longitudinal_frequency_cm-1": 647}, "structure": {"cell": {"a": 4.025, "b": 11.62, "c": 11.602}, "sites": [["Y", "4c", 0, 0.3763, 0.25], ["Y", "8f", 0, 0.3204, 0.6013], ["O", "4c", 0, 0.5611, 0.25], ["O", "4c", 0, 0.8022, 0.25], ["O", "8f", 0, 0.267, 0.0886], ["Cl", "4a", 0, 0, 0]], "relaxed_in": "r²SCAN", "starting_structure": "a calculated one from the Materials Cloud three-dimensional crystals database, as copied in the data set Massive Atomic Diversity"}, "ground_state": {"method": "r²SCAN", "program": "dft", "energy_above_hull_meV_per_atom": 13, "magnetic_order": "none"}, "notes_on_the_results": {"notes": ["Of the 13.5 that the ions add to the mean permittivity, 5.88 comes from the vibration at 53 cm⁻¹ (kinetic energy 84% Cl and 11% Y), 1.74 from that at 48 cm⁻¹ (55% Cl and 35% Y) and 1.38 from that at 390 cm⁻¹ (86% O and 14% Y). The polar vibrations' mean frequency, weighted by what each adds and taken over inverse squares, is 68 cm⁻¹.", "The lowest optical vibration's kinetic energy is 55% Cl and 35% Y, and the highest one's 99% O.", "The structure's symmetry forbids piezoelectricity."]}, "run_times": {"this_property": ["r²SCAN DFPT Γ-point phonons, permittivity and Born charges with their ground state (16 atoms, 40 k-points, further k-points of its own for the field's response): 2.9 min on 4 vCPUs (Intel Xeon Platinum 8124M)."]}}